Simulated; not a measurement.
{"formula": "TiNbSi2P2", "space_group": "P4mm", "property": "Bader charges", "method": {"name": "r²SCAN, with Bader's analysis of the density", "program": "our DFT code", "known_error": "In our tests on over 100 crystals, our DFT code's and VASP's mean charges of an element differed by 0.01 e in the median, and by about 0.3 e at most, in perchlorates, where our DFT code's match a calculation with all the electrons."}, "notes": ["Sites are numbered by element in the order of the structure's list, and are given only where an element's atoms differ by 0.05 e or more.", "A Bader charge is not an oxidation state: in a salt it's usually smaller, and in an alloy it also counts how the atoms share the space.", "Our own script averages the atoms' charges, and gives any maximum of the density on a bond between two like atoms of a non-metal or metalloid to those atoms.", "Electrons between the atoms, as in an electride, count as an atom's unless the density has a maximum there."], "structure": {"cell": {"a": 3.405, "c": 7.733}, "sites": [["Ti", "1a", 0, 0, 0], ["Nb", "1b", 0.5, 0.5, 0.4649], ["Si", "2c", 0.5, 0, 0.7347], ["P", "1a", 0, 0, 0.3344], ["P", "1b", 0.5, 0.5, 0.119]], "relaxed_in": "r²SCAN", "starting_structure": "a calculated one from the Open Quantum Materials Database"}, "values": {"mean_charges_e": {"Ti": 1.46, "Nb": 1.3, "Si": -0.45, "P": -0.93}, "charges_of_unlike_sites_e": {"P1": -0.9, "P2": -0.96}, "mean_basin_volumes_Å3": {"Ti": 9.4, "Nb": 12.9, "Si": 15.4, "P": 18.3}}, "ground_state": {"method": "r²SCAN", "program": "our DFT code", "energy_above_hull_meV_per_atom": 84, "magnetic_order": "none"}, "run_times": {"this_property": ["Our DFT code, r²SCAN single point with Bader charges (6 atoms, 968 k-points): 16 s on 4 vCPUs (AMD EPYC)."]}}